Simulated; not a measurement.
{"formula": "Zr2Co2Ag", "space_group": "P4/mbm", "property": "magnetocrystalline anisotropy and orbital moments", "method": {"name": "r²SCAN with spin–orbit coupling, in the projected form, by second variation, summed by tetrahedra, without the spins' canting", "program": "dft", "known_error": "On 20 ferromagnetic metals in our tests, given their measured structures and orders, it had the measured easy direction for 16 and the anisotropy constant within a factor of two for 10, but another order can reverse its sign. r²SCAN has no unique form for spins that can tilt. On 60 random magnets with small cells, in the DFT code but with smearing, older PAW data and coarser k-meshes, the spin–orbit part in its multicollinear form, which we trust less, differed from the projected form's by a median of 21%, and had the other sign for 6."}, "notes": ["These values belong to the calculated collinear order, which may well not be the real one, and another order would have others.", "The anisotropy is for 0 K, and includes the dipolar energy. We haven't tested the orbital moments against measurements.", "The remaining notes are on the crystal's structure and ground state.", "r²SCAN puts the magnetic metals Cr, Fe and Co too low in energy beside many of their compounds, so one that has been made can seem unstable, most of all where that element is among its competing phases.", "r²SCAN can give a metal moments that are too large, or that the real one lacks, and can choose the wrong order."], "caution": "Some of these results are doubtful; see the notes after them.", "structure": {"cell": {"a": 7.129, "c": 3.283}, "sites": [["Zr", "4g", 0.1751, 0.6751, 0], ["Co", "4h", 0.3808, 0.8808, 0.5], ["Ag", "2b", 0, 0, 0.5]], "relaxed_in": "r²SCAN", "starting_structure": "a calculated one from the Alexandria database"}, "values": {"anisotropy_constant_MJ_per_m3": -0.1, "anisotropy_energy_meV_per_magnetic_atom": -0.027, "easy_plane_at_right_angles_to": "c", "direction_is_clear_of_the_k_point_error": true, "orbital_moments_μB": {"spins along c": {"Zr": 0.004, "Co": 0.053}, "spins along a": {"Zr": -0.002, "Co": 0.057}}}, "ground_state": {"method": "r²SCAN", "program": "dft", "energy_above_hull_meV_per_atom": 94, "magnetic_order": "antiferromagnetic"}, "notes_on_the_results": {"notes": ["In the calculated order, spins are parallel out to 3.28 Å, and opposed in all of the Co–Co pairs at 4.02 Å and in none at 4.07 Å. The real crystal's pattern can be another.", "Spin–orbit coupling is added to the collinear state by second variation. In r²SCAN the spin moments within atomic spheres are Zr ±0.04, Co ±1.32 μB.", "The spins lie in the plane at right angles to c. Along c they cost 0.0273 meV per magnetic atom more, so K = −0.105 MJ/m³, to within about 0.021 from the k-points and how they are summed.", "In meV per magnetic atom, the energy along a less that along c is made of −0.041 from spin–orbit coupling in second variation with smearing, +0.010 from removing the smearing and +0.003 from the dipolar fields between the atoms (without a sample's shape). Half the change in each element's spin–orbit energy is Zr +0.027, Co −0.099, Ag +0.031. That splits what two elements cause together equally between them, and would add up to the first part if second order were exact.", "Orbital moments are means over a site's atoms, projected on orthogonalised (Löwdin) atomic orbitals, in second variation, and positive where parallel to the atom's spin.", "The elements' parts nearly cancel, so second variation may be far off a self-consistent result.", "The dipolar part is summed over the spin density of the run without spin–orbit coupling. It leaves out each atom's field on itself, taking an atom to be all the points that lie nearest to it. With touching spheres as the atoms, it would be +0.0025 meV per magnetic atom, in place of +0.0034.", "In its projected form, r²SCAN sees the spin density only along the direction that is being tested, so a tilt of the spins away from that direction has no exchange field. Symmetry lets the spins cant when they lie along some of these directions. The projected form leaves out the energy of that canting, which can exceed the whole anisotropy, and reverse its sign.", "The finest k-mesh has 1,728 points. The directions' energies are summed on it by tetrahedra, which have no smearing but converge more slowly with the k-mesh. The density, the spin and orbital moments and the elements' shares have a Gaussian smearing of 0.1 eV. The PAW data and the cutoff, of 561 eV, are the defaults of the DFT code."]}, "run_times": {"this_property": ["r²SCAN single point (10 atoms, 216 k-points, spin-polarised): 32 s on 4 vCPUs (Intel Xeon).", "NumPy and SciPy, dipolar sum over the spin density: 6 s on 4 vCPUs (Intel Xeon).", "r²SCAN single point with force-theorem magnetic anisotropy, continued from the converged state (10 atoms, 216 k-points, 1,728-point k-mesh for the non-self-consistent bands, spin-polarised): 5.2 min on 4 vCPUs (Intel Xeon).", "Together these used 24 vCPU-minutes."]}}